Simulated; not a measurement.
{"material": "amorphous Si₈₃Zr₁₇ oxynitride with 16% N", "nominal_atomic_percent": {"N": 10.39, "O": 54.55, "Si": 29.1, "Zr": 5.96}, "how_its_cells_were_made": "The learned potential PET-MAD-S 1.6 cooled 6 melts of about 98 atoms (starting temperature 4000 to 4500 K) at 88 to 99 K/ps, with its pressure corrected to DFT's, to 45% of their starting temperature, and then to 300 K in a few ps. VASP, in r²SCAN+rVV10 without spin, then relaxed each glass's atoms and volume at 0 K. Springs kept the hot anions from pairing. So fast a quench leaves more disorder than a real glass has, and the composition may really crystallise or unmix.", "cells": 6, "density": {"method": "The volume that VASP's r²SCAN+rVV10 gave after the learned potential's quench.", "known_error": "It was 4% from the measured density (root mean square) in 45 oxide glasses and dense films.", "g_per_cm3": 2.85}, "thermal_conductivity": {"method": "Calculated by the harmonic theory of Allen and Feldman, in r²SCAN+rVV10 without spin, by our plane-wave PAW DFT code. That relaxed each cell's atoms again at its volume, to 0.003 eV/Å, and found its force constants by perturbation theory, at 500 eV and Γ. They were interpolated to 4×4×4 wavevectors, with the long-ranged forces of the Born charges. A mode's diffusivity sums its couplings to the others by the heat flux, and we gave that sum's delta function a Gaussian's standard deviation of 1.5 to 1.6 meV, which is four spacings of the lower half of the modes. The modes have Bose–Einstein statistics, and the structure is frozen at every temperature. Anharmonicity, the long free paths of sound waves, any electrons' heat and a film's interfaces are left out.", "known_error": "It usually reads low, and it failed its check on films. For about 55 bulk oxide glasses at room temperature, it gave a median 0.8 of the measured value, and 0.65 to 1.1 for eight in ten. About a quarter of those were measured as diffusivities, which we multiplied by our own heat capacities. For 19 oxide and nitride films the median was 0.8 too, but that range was 0.5 to 1.6, and it predicted the changes between one laboratory's films no better than assuming none. In–Zn and In–Ga–Zn oxides read 0.45 to 0.75, and no oxide of Hf or Zr could be checked. Other temperatures are nearly unchecked, and the cold values can be much lower still, as Si₃N₄'s was at 100 K.", "numerical_tests": "In tests on three to fourteen oxide cells each, other k-points, a higher cutoff or HSE06 moved the value at 300 K by under 2%. Twice the atoms moved Al₂O₃'s by 2%, and SiO₂'s by −1 ± 8%. VASP's force constants, with our own sum, agreed within 3% in two cells.", "at_300_k_w_per_m_k": 0.818, "its_standard_error_over_the_cells": 0.02, "by_cell_at_300_k_w_per_m_k": {"1": 0.862, "2": 0.801, "3": 0.906, "4": 0.816, "5": 0.744, "6": 0.782}, "thermal_diffusivity_at_300_k_mm2_per_s": 0.45, "by_temperature_w_per_m_k": {"100 K": 0.399, "150 K": 0.56, "200 K": 0.673, "250 K": 0.755, "300 K": 0.818, "400 K": 0.906, "500 K": 0.961, "600 K": 0.998}}, "minimum_thermal_conductivity": {"method": "Cahill and Pohl's formula, for comparison, with the speeds of sound from Voigt's averages of VASP's r²SCAN+rVV10 elastic constants. For those a learned potential proposed how the ions follow a strain.", "known_error": "For about 75 oxides and nitrides, the value at 300 K was a median 1.0 times the measured one, and 0.7 to 1.6 for eight in ten. Such cells' Young's moduli average about a fifth under the measured ones, so the speeds are probably a tenth low.", "longitudinal_and_transverse_speeds_km_per_s": [6.1, 3.54], "at_300_k_w_per_m_k": 1.1, "at_high_temperature_w_per_m_k": 1.3}, "thermodynamics": {"method": "Our harmonic sums over the same r²SCAN+rVV10 modes of our DFT code, at constant volume.", "known_error": "They weren't checked against measurements. They leave out anharmonicity, expansion, the glass transition and the configurational entropy.", "heat_capacity_j_per_g_k": {"100 K": 0.221, "150 K": 0.354, "200 K": 0.466, "250 K": 0.56, "300 K": 0.638, "400 K": 0.756, "500 K": 0.834, "600 K": 0.887}, "vibrational_entropy_at_300_k_j_per_k_and_mole_of_atoms": 14.1, "zero_point_energy_mev_per_atom": 99.7}, "vibrations": {"method": "Our sums over the same harmonic r²SCAN+rVV10 modes and Allen–Feldman diffusivities of our DFT code, with the cells pooled. A participation ratio is 1 where all atoms share a mode's energy equally.", "known_error": "They weren't checked against measurements. In four cells of various glasses, VASP's wavenumbers agreed within about 5 cm⁻¹ (root mean square). So small a cell describes the lowest band poorly, and overstates a localised mode's participation ratio.", "columns": ["per cent of the modes", "their mean diffusivity in mm²/s", "per cent of the conductivity at 300 K", "their mean participation ratio at Γ", "per cent of the infrared intensity at Γ, by the Born charges of every cell"], "by_wavenumber_per_cm": {"0 to 100": [5.0, 0.885, 16.1, 0.34, 0.1], "100 to 200": [12.1, 0.668, 28.2, 0.41, 0.9], "200 to 300": [13.1, 0.493, 20.9, 0.43, 2.3], "300 to 400": [13.0, 0.381, 14.4, 0.45, 5.6], "400 to 500": [11.3, 0.317, 9.1, 0.43, 8.7], "500 to 600": [7.5, 0.244, 3.9, 0.34, 5.6], "600 to 700": [5.9, 0.225, 2.3, 0.3, 5.2], "700 to 800": [6.3, 0.203, 1.7, 0.27, 6.3], "800 to 900": [6.1, 0.127, 0.8, 0.18, 12.7], "900 to 1000": [6.4, 0.179, 0.9, 0.16, 22.9], "1000 to 1100": [7.4, 0.233, 1.0, 0.2, 19.7], "1100 to 1200": [4.9, 0.253, 0.6, 0.15, 7.7], "1200 to 1300": [1.1, 0.199, 0.1, 0.06, 2.3]}}, "dielectric_response": {"method": "Perturbation theory in r²SCAN+rVV10 by our DFT code, on a shifted 2×2×2 mesh, with the ions' part from the harmonic modes at Γ. One soft mode can dominate that part in a cell, so these are medians over every cell.", "known_error": "These weren't themselves checked against measurements. In 356 oxide cells both constants were a median 2% above those of a method in VASP, whose static constant erred by about 25% against measured oxides. That one was 1.6 to 1.8 times too high for five of nine films with much La or Zr, and only 0.4 to 0.6 of the four highest measured constants, those of Nb₂O₅, SrTa₂O₆, LaLuO₃ and a bismuth borate.", "electronic_dielectric_constant": 2.76, "static_dielectric_constant": 6.25, "mean_born_charges_e": {"N": -2.17, "O": -1.82, "Si": 3.3, "Zr": 4.34}}, "run_times": ["r²SCAN+rVV10 relaxation, perturbation theory with a field and Allen–Feldman sums in our DFT code, 6 runs (97 to 100 atoms): 409 to 502 s each on 16 vCPUs (AMD EPYC)."]}